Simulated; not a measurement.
{"formula": "Ba2CaSnTe4", "space_group": "P2/m", "property": "dielectric response", "method": {"name": "r²SCAN perturbation theory for the field, and r²SCAN+rVV10 finite displacements for the vibrations, at 0 K", "program": "dft", "known_error": "In our tests against measurements, in r²SCAN, electronic permittivities of main-group and closed-shell compounds were typically 4% too high (65 crystals), and static ones from 20 to 40 were 16% off (20, mostly measured at room temperature)."}, "notes": ["The indices and the reflectance, at normal incidence, hold well below the gap and above the vibrations, and the polarisability is by Clausius and Mossotti's relation. A single permittivity is a mean over directions, and the single index and the reflectance follow from the mean electronic permittivity. The principal indices are listed lowest first, and the birefringence is their spread.", "Tensors have x along a and y in the plane of a and b, and a Born tensor is that of the atom at its site's listed position, with a row for each direction of the field. An element's sites are numbered in the structure's order.", "The listed frequencies are harmonic, at Γ and transverse, with each degenerate set given once. Stability away from Γ wasn't calculated.", "The values leave out spin–orbit coupling.", "The remaining notes are on the crystal's structure and ground state.", "The gap in r²SCAN+rVV10 is typically 20 to 30% too narrow, by our tests."], "structure": {"cell": {"a": 8.196, "b": 4.719, "c": 8.21, "beta": 109.31}, "sites": [["Ba", "1a", 0, 0, 0], ["Ba", "1f", 0, 0.5, 0.5], ["Ca", "1e", 0.5, 0.5, 0], ["Sn", "1g", 0.5, 0, 0.5], ["Te", "2m", 0.2755, 0, 0.7593], ["Te", "2n", 0.2747, 0.5, 0.2568]], "relaxed_in": "r²SCAN+rVV10", "starting_structure": "a calculated one from the Alexandria database"}, "values": {"static_permittivity": 23.1, "electronic_permittivity": 7.64, "ionic_permittivity": 15.4, "refractive_index": 2.76, "principal_refractive_indices": [2.695, 2.763, 2.831], "birefringence": 0.137, "reflectance_below_the_gap": 0.22, "electronic_polarisability_Å3_per_formula_unit": 49.3, "static_permittivity_tensor": [[17.9, 0, -2.1], [0, 33.0, 0], [-2.1, 0, 18.3]], "electronic_permittivity_tensor": [[7.32, 0, -0.14], [0, 8.02, 0], [-0.14, 0, 7.57]], "born_charges_e": [{"site": "Ba1", "mean": 2.81, "tensor": [[3.19, 0, 0.2], [0, 2.29, 0], [0.21, 0, 2.96]]}, {"site": "Ba2", "mean": 2.42, "tensor": [[3.01, 0, 0.35], [0, 2.34, 0], [0.27, 0, 1.92]]}, {"site": "Ca", "mean": 2.25, "tensor": [[1.57, 0, -0.26], [0, 2.34, 0], [-0.19, 0, 2.85]]}, {"site": "Sn", "mean": 3.96, "tensor": [[3.33, 0, -0.47], [0, 4.9, 0], [-0.48, 0, 3.66]]}, {"site": "Te1", "mean": -2.72, "tensor": [[-2.99, 0, 0.46], [0, -2.38, 0], [0.53, 0, -2.77]]}, {"site": "Te2", "mean": -3.01, "tensor": [[-2.56, 0, -0.37], [0, -3.55, 0], [-0.44, 0, -2.92]]}], "infrared_active_frequencies_cm-1": [41, 42, 43, 63, 66, 81, 89, 96, 96, 98, 111, 121, 145, 160, 173], "permittivity_that_each_adds": [0.17, 5.61, 0.42, 1.67, 0.04, 0.84, 0.85, 2.12, 0.8, 0.86, 0.61, 0.22, 0.65, 0.37, 0.2], "other_optical_frequencies_cm-1": [85, 86, 92, 92, 105, 107], "highest_polar_longitudinal_frequency_cm-1": 187}, "ground_state": {"method": "r²SCAN+rVV10", "program": "dft", "energy_above_hull_meV_per_atom": 48, "magnetic_order": "none"}, "notes_on_the_results": {"notes": ["Of the 15.4 that the ions add to the mean permittivity, 5.61 comes from the vibration at 42 cm⁻¹ (kinetic energy 86% Sn), 2.12 from that at 96 cm⁻¹ (45% Te, 42% Ba and 12% Sn) and 1.67 from that at 63 cm⁻¹ (62% Sn, 18% Te and 15% Ba). The lowest vibration that adds 0.1 or more is at 41 cm⁻¹ (52% Te and 39% Ba), and adds 0.17. The polar vibrations' mean frequency, weighted by what each adds and taken over inverse squares, is 57 cm⁻¹.", "The lowest optical vibration's kinetic energy is 52% Te and 39% Ba, and the highest one's 85% Ca.", "The structure's symmetry forbids piezoelectricity."]}, "run_times": {"this_property": ["r²SCAN+rVV10 finite-difference Γ-point phonons with their ground state (8 atoms, 54 k-points): 56 s on 16 vCPUs (AMD EPYC).", "r²SCAN DFPT permittivity and Born charges with their ground state (8 atoms, 54 k-points, 250-point k-mesh for the density and further k-points of its own for the field's response): 1.9 min on 16 vCPUs (Intel Xeon).", "Together these used 46 vCPU-minutes."]}}